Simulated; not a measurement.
{"formula": "Cu4VCl6F", "space_group": "Cm", "property": "band gap", "method": {"name": "HSE06, without phonons or spin–orbit coupling", "program": "dft", "known_error": "In our tests on 44 magnetic insulators of 3d metals, HSE06 missed the measured gap, mostly an edge of absorption, by 0.7 eV on average, and was usually too wide."}, "notes": ["Whether the gap is direct is judged in the zone of the magnetic cell, which is twice as large as the crystal's primitive cell and folds its bands.", "HSE06 can hold up moments and open a false gap in a compound that is really a metal, as many with one d electron or a mixed valence are.", "The remaining notes are on the crystal's structure and ground state.", "r²SCAN binds monovalent Cu in halides too weakly against divalent Cu and the metal, by 0.3 to 0.5 eV for each Cu atom in our tests against measurement. So it makes the real CuCl, CuBr and CuI unstable, and halides with less Cu too stable.", "r²SCAN+U can choose the wrong magnetic order, or give one to a crystal that really has none.", "With a U, an order of the d orbitals can distort a crystal far more than it really does."], "caution": "The crystal's structure or ground state is in some doubt; see the notes after the results.", "structure": {"cell": {"a": 11.949, "b": 7.324, "c": 12.101, "beta": 106.68}, "sites": [["Cu", "2a", 0, 0, 0], ["Cu", "2a", 0.2447, 0, 0.2134], ["Cu", "2a", 0.4969, 0, 0.4992], ["Cu", "2a", 0.7429, 0, 0.7145], ["Cu", "4b", 0.0132, 0.2535, 0.752], ["Cu", "4b", 0.016, 0.2479, 0.2514], ["V", "2a", 0.1926, 0, 0.5563], ["V", "2a", 0.6954, 0, 0.0561], ["Cl", "2a", 0.1097, 0, 0.719], ["Cl", "2a", 0.2984, 0, 0.412], ["Cl", "2a", 0.6125, 0, 0.2188], ["Cl", "2a", 0.8011, 0, 0.9122], ["Cl", "4b", 0.0517, 0.2259, 0.4477], ["Cl", "4b", 0.0544, 0.2739, 0.9479], ["Cl", "4b", 0.3217, 0.2519, 0.6506], ["Cl", "4b", 0.3238, 0.2482, 0.1511], ["F", "2a", 0.065, 0, 0.1834], ["F", "2a", 0.5639, 0, 0.6837]], "relaxed_in": "r²SCAN+U (U = 1 eV on V)", "starting_structure": "a calculated one, made by putting other elements into a structure from the Materials Project or the Crystallography Open Database and relaxing it with the learned potential PET-OMat"}, "values": {"band_gap_eV": 1.07, "gap_type": "direct", "least_direct_gap_eV": 1.07, "sizes_of_the_largest_moments_within_atomic_spheres_μB": {"V": 1.85}}, "ground_state": {"method": "r²SCAN+U", "program": "dft", "energy_above_hull_meV_per_atom": 130, "band_gap_eV": 0.0, "magnetic_order": "antiferromagnetic"}, "notes_on_the_results": {"notes": ["The structure was relaxed as a metal's, since r²SCAN+U leaves it no gap.", "The remaining notes are on the crystal's structure and ground state.", "The crystal's relaxation began in space group F-43m with 12 atoms in the primitive cell, and didn't keep that symmetry.", "Against the structure on which the magnetic orders were first compared, the lowest one's relaxation strains the crystal by up to 5.1% and shifts atoms by up to 0.60 Å.", "The ground state's Fermi level lies about 0.1 eV below a gap of about 1.9 eV, with 4 holes between them for every 48 atoms.", "The crystal comes out as a metal with its U, which suits insulators: a U favours moments, and an order of charges or orbitals that would open a gap can be missed."]}, "run_times": {"this_property": ["HSE06 single point with band energies, 2 runs (48 atoms, 9 k-points, spin-polarised): 2.1 min (bands at 2 k-points) and 3.2 min (bands at 5 k-points) on 32 vCPUs (AMD EPYC)."]}}